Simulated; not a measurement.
{"formula": "Ta4VRu3", "space_group": "Pmmm", "property": "electric field gradients and quadrupole couplings", "method": {"name": "r²SCAN", "program": "dft", "known_error": "In our tests on 74 crystals, 83 quadrupole couplings of various elements lay typically 10% from the measured ones, and within 25% four times in five, though small ones can be far off."}, "notes": ["The gradients are for atoms at rest. Vzz is the tensor's principal value of largest size. A coupling is the size of eQVzz/h, for the isotope's tabulated quadrupole moment Q (Stone, IAEA, INDC(NDS)-0833, 2021). A site's number counts its element's sites in the structure's order.", "Spin–orbit coupling is left out, which can move the gradients at and beside Ta. In our tests it moved some heavy elements' by next to nothing, and Bi's in Bi₂Se₃ by over half."], "caution": "Some of these results are doubtful; see the notes after them.", "structure": {"cell": {"a": 3.147, "b": 4.461, "c": 8.887}, "sites": [["Ta", "1a", 0, 0, 0], ["Ta", "1c", 0, 0, 0.5], ["Ta", "2r", 0, 0.5, 0.2418], ["V", "1f", 0.5, 0.5, 0], ["Ru", "1h", 0.5, 0.5, 0.5], ["Ru", "2s", 0.5, 0, 0.2544]], "relaxed_in": "r²SCAN", "starting_structure": "a calculated one from the Alexandria database"}, "values": {"sites": {"Ta1": {"Vzz_1e21_V_per_m2": -5.43, "asymmetry": 0.65, "isotope": "181Ta", "quadrupole_coupling_size_MHz": 416, "highest_NQR_line_MHz": 85.1}, "Ta2": {"Vzz_1e21_V_per_m2": -3.3, "asymmetry": 0.89, "isotope": "181Ta", "quadrupole_coupling_size_MHz": 253, "highest_NQR_line_MHz": 49.6}, "Ta3": {"Vzz_1e21_V_per_m2": -1.36, "asymmetry": 0.24, "isotope": "181Ta", "quadrupole_coupling_size_MHz": 104, "highest_NQR_line_MHz": 22.3}, "V": {"Vzz_1e21_V_per_m2": -4.98, "asymmetry": 0.18, "Vzz_axis": "along a", "isotope": "51V", "quadrupole_coupling_size_MHz": 6.27, "highest_NQR_line_MHz": 1.34}, "Ru1": {"Vzz_1e21_V_per_m2": 0.72, "asymmetry": 0.56, "isotope": "101Ru", "quadrupole_coupling_size_MHz": 7.98, "highest_NQR_line_MHz": 2.27}, "Ru2": {"Vzz_1e21_V_per_m2": 4.4, "asymmetry": 0.15, "isotope": "101Ru", "quadrupole_coupling_size_MHz": 48.9, "highest_NQR_line_MHz": 14.6}}}, "ground_state": {"method": "r²SCAN", "program": "dft", "energy_above_hull_meV_per_atom": 19, "magnetic_order": "none"}, "notes_on_the_results": {"notes": ["By Löwdin's projections, V's d orbitals hold 4.10 electrons, and dxy + dx²−y² − (dxz + dyz)/2 − dz² is −0.03, with z along the axis of Vzz. These counts move charge from anions to cations, so they compare only between sites with like neighbours, and to about 0.03 electron. A positive imbalance makes Vzz more positive, but uneven p orbitals, which aren't counted, often outweigh it.", "At Ta1, Ta2, Ta3, Ru1 and Ru2, a coarser mesh of k-points may change the gradient by up to a quarter, or by 0.04 × 10²¹ V/m² where it is small.", "Where the asymmetry is near 1, Vzz's sign and axis say little.", "The remaining notes are on the crystal's structure and ground state.", "Another structure of this formula, one built by analogy with a form of Ta₄NbRu₃, in space group P4/mmm, lies 14 meV per atom below the crystal."]}, "run_times": {"this_property": ["r²SCAN single point with electric field gradients, 2 runs (8 atoms): 12 s (1,400 k-points) and 24 s (3,136 k-points) on 16 vCPUs (AMD EPYC).", "r²SCAN single point (8 atoms, 704 k-points): 41 s on 4 vCPUs (AMD EPYC).", "Together these used 12 vCPU-minutes."]}}